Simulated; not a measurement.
{"series": "A radical breaks one of a surface atom's bonds (the surface: Si(111), with one H on each top Si atom; the site: 1; the bond: to *Si (a back bond); the atom's end groups: I₃; the atom's bonds to the solid: 1; the atom that the radical attacks: the reacting one; the added atom: Ge)", "what_changes": "the etchant", "about": "These values are gathered from the members' own records, and the series may have further members that aren't given here. A pair of members is compared in the methods that have both. The methods disagree on it if two put it in opposite orders, each by more than any stated margin, and it's otherwise too close to tell if one is within that margin. Signs are counted likewise. A percentage is null where the mean size is within the margin. Agreement between methods doesn't show that they're right.", "quantities": [{"quantity": "the reaction energy, in eV", "methods_and_checks": [{"for": ["H"], "about": "Plane-wave PAW DFT on slabs in the DFT code, with no zero-point terms. A learned potential proposed the structures, r²SCAN+rVV10 converged them, and any other method is a single point on those. For five abstractions of H from silanes and germane by H or Br atoms in the gas, whose measured activation energies are 0.03 to 0.22 eV, r²SCAN+rVV10 and HSE06-D3(BJ) gave no barrier, and CCSD(T) on r²SCAN+rVV10's paths was 67% too low, so all missed our mark. The highest step of one atom's removal didn't predict the measured activation energies of eight whole etches of Si and SiO₂, and missed our mark. Three of those, all by halogens or their atoms, had a stage for which no path to a stable product was found, and the other five were off by 0.8 eV on average (about 80%). RPBE has no dispersion term, so can put a state that dispersion binds, as it does a large adsorbed molecule, far too high. The methods' agreement is therefore also counted without it. A value “on a cluster” is a hybrid's on the slab, corrected to the named method on a cluster that is cut from it, and so isn't independent of that hybrid's."}, {"for": ["I"], "about": "Plane-wave PAW DFT on slabs in the DFT code, with no zero-point terms. A learned potential proposed the structures, r²SCAN+rVV10 converged them, and any other method is a single point on those. For five abstractions of H from silanes and germane by H or Br atoms in the gas, whose measured activation energies are 0.03 to 0.22 eV, r²SCAN+rVV10 and HSE06-D3(BJ) gave no barrier, and CCSD(T) on r²SCAN+rVV10's paths was 67% too low, so all missed our mark. The highest step of one atom's removal didn't predict the measured activation energies of eight whole etches of Si and SiO₂, and missed our mark. Three of those, all by halogens or their atoms, had a stage for which no path to a stable product was found, and the other five were off by 0.8 eV on average (about 80%). RPBE has no dispersion term, so can put a state that dispersion binds, as it does a large adsorbed molecule, far too high. The methods' agreement is therefore also counted without it."}], "members": [{"member": "H", "note": "Its own record lists a doubt.", "r²SCAN+rVV10": -0.58, "CCSD(T) on a cluster": -0.24, "HSE06-D3(BJ)": -0.09, "rev-vdW-DF2": -0.56, "RPBE": -1.46, "ωB97M-V on a cluster": -0.24}, {"member": "I", "note": "Its own record lists a doubt. A search for the etchant's first reaction there has a record of its own.", "r²SCAN+rVV10": -0.02, "HSE06-D3(BJ)": 0.38, "rev-vdW-DF2": 0.04, "RPBE": -0.77}], "agreement": {"margin": 0.03, "all methods but CCSD(T) on a cluster and RPBE and ωB97M-V on a cluster": {"on_each_member's_sign": {"agree": 1, "disagree": 0, "too_close_to_tell": 1}, "on_each_pair's_order": {"agree": 1, "disagree": 0}}, "all methods": {"on_each_member's_sign": {"agree": 1, "disagree": 1}, "on_each_pair's_order": {"agree": 1, "disagree": 0}}, "HSE06-D3(BJ) against r²SCAN+rVV10": {"on_each_member's_sign": {"agree": 1, "disagree": 0, "too_close_to_tell": 1}, "on_each_pair's_order": {"agree": 1, "disagree": 0}, "mean_difference": 0.445, "mean_absolute_difference_as_percent_of_the_mean_size": 148.3, "mean_absolute_difference_in_changes_between_members_as_percent_of_their_mean_size": 16.1}, "rev-vdW-DF2 against r²SCAN+rVV10": {"on_each_member's_sign": {"agree": 1, "disagree": 0, "too_close_to_tell": 1}, "on_each_pair's_order": {"agree": 1, "disagree": 0}, "mean_difference": 0.04, "mean_absolute_difference_as_percent_of_the_mean_size": 13.3, "mean_absolute_difference_in_changes_between_members_as_percent_of_their_mean_size": 7.1}, "RPBE against r²SCAN+rVV10": {"on_each_member's_sign": {"agree": 1, "disagree": 0, "too_close_to_tell": 1}, "on_each_pair's_order": {"agree": 1, "disagree": 0}, "mean_difference": -0.815, "mean_absolute_difference_as_percent_of_the_mean_size": 271.7, "mean_absolute_difference_in_changes_between_members_as_percent_of_their_mean_size": 23.2}}}]}